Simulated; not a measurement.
{"formula": "Rb2CeErSe4", "space_group": "P2/m", "property": "refractive index and optical absorption", "method": {"name": "r²SCAN+rVV10 by independent particles, moved to HSE06's gap, without excitons, local fields, phonons or spin–orbit coupling", "program": "our DFT code", "known_error": "We have no test on magnets or with 4f electrons held in the core, and in our tests on 54 other crystals with direct gaps over 1.2 eV, it missed the refractive index measured below the gap by 3% on average."}, "notes": ["Spin–orbit coupling, which is left out, splits a partly filled f shell, and may change the gap and this spectrum markedly.", "The onsets share the error of HSE06's gap. We have no test on such magnets, and in our tests on 44 magnetic insulators of 3d metals HSE06 missed the measured gap by 0.7 eV on average.", "The remaining notes are on the crystal's structure and ground state.", "Er is calculated as trivalent, with its 4f electrons held in the core, so their moment and levels are left out. Its PAW file is pslibrary's, regenerated with an added f projector that was set by agreement with VASP.", "r²SCAN leaves the 4f electron of trivalent Ce at the Fermi level, which can make an insulator a metal. A partly filled 4f shell has several states in r²SCAN, and a calculation can end in one that is up to 0.1 eV per atom above the lowest.", "r²SCAN+rVV10 can choose the wrong magnetic order, or give one to a crystal that really has none."], "caution": "Some of these results are doubtful; see the notes after them.", "values": {"refractive_index_at_long_wavelengths": 2.09, "electronic_permittivity": 4.36, "refractive_index_at_589_nm": 2.16, "refractive_index_at_589_nm_by_polarisation": {"perpendicular to the ab plane": 2.09, "along b": 2.19, "along a": 2.2}, "birefringence_at_long_wavelengths": 0.092, "birefringence_at_589_nm": 0.11, "abbe_number": 21, "onset_of_direct_absorption_at_1_per_μm_eV": 2.99, "onset_above_band_gap_eV": 0.15, "onset_of_direct_absorption_at_10_per_μm_eV": 4.86, "direct_absorption_at_589_nm_per_μm": 0, "efficiency_of_an_ideal_solar_cell_0.5_μm_thick_by_direct_absorption_percent": 3.0}, "structure": {"cell": {"a": 7.407, "b": 4.269, "c": 8.264, "beta": 107.3}, "sites": [["Rb", "1a", 0, 0, 0], ["Rb", "1e", 0.5, 0.5, 0], ["Ce", "1f", 0, 0.5, 0.5], ["Er", "1g", 0.5, 0, 0.5], ["Se", "2m", 0.2453, 0, 0.7011], ["Se", "2n", 0.2783, 0.5, 0.3032]], "relaxed_in": "r²SCAN+rVV10", "starting_structure": "a calculated one from the Alexandria database"}, "ground_state": {"method": "r²SCAN+rVV10", "program": "our DFT code", "energy_above_hull_meV_per_atom": 10, "magnetic_order_without_the_4f_moments_of_Er": "antiferromagnetic", "kind_of_order_is_decided_in_this_method": false}, "notes_on_the_results": {"notes": ["Every transition is moved up by 1.91 eV, which makes the least direct gap 2.85 eV, as in HSE06. That is also its band gap, to within 0.02 eV.", "The transition across r²SCAN+rVV10's least direct gap is weak: its Kane energy 2|p|²/m is 0.01 eV, as a mean over polarisations. The first transition at that point whose mean Kane energy is 1 eV or more lies 1.95 eV higher.", "Some polarisation reaches 1 per μm at 2.98 eV, but from 4.00 to 4.60 eV none does, and only at 4.75 eV do they all. The first polarisation lies along b and the last at 7° from c, 90° apart. In between, the strongest absorption falls back to 0.26 per μm, at 3.74 eV.", "Up to 10 eV, the mean ε₂, smoothed by 0.1 eV, has peaks of 6.7 at 5.7 eV and 7.6 at 8.3 eV.", "Sunlight (AM1.5G) offers 2.8 mA/cm² above the band gap of 2.84 eV, of which a film 500 nm thick on a mirror, with no reflection at its front, absorbs 1.3. With only the radiative loss of a perfect absorber with that gap, a film's efficiency would be 3.0%. That is as uncertain as the absorption near the edge.", "The shift exceeds the gap that it corrects, so the strength of the absorption near the edge is uncertain. Where that absorption is strong, the index is uncertain too, even at long wavelengths. In a magnet one shift for all transitions is crude, and those within an ion's own shell, which colour many such crystals, are missing. The 4f electrons of Er are held in the core, so every transition from or to them is missing, and the real crystal can absorb light below these onsets. r²SCAN+rVV10 misplaces the f levels of Ce, so the transitions from or to them are unreliable.", "A weaker band lies below the main absorption, and the onset at 1 per μm may be either's.", "The remaining notes are on the crystal's structure and ground state.", "The magnetic order is undecided, since the lowest states are too close to rank with confidence.", "The gap depends on the order: in r²SCAN+rVV10 and on the same k-points, another state, with a net moment of 1.0 μB per formula unit, has a gap that is 0.07 eV narrower.", "Beside the open 4f shell of trivalent Ce, the gap in r²SCAN+rVV10 usually opens at the 4f levels, and one of this size was typically a third of HSE06's in our tests."]}, "run_times": {"this_property": ["Our DFT code, HSE06 single point with band energies (16 atoms, 16 k-points, bands at 5 k-points, spin-polarised): 6.2 min on 16 vCPUs (AMD EPYC).", "Our DFT code, r²SCAN+rVV10 single point with independent-particle optics, 2 runs (16 atoms, 84 k-points, spin-polarised): 40 s (1 k-point for the optics, 60 empty bands) and 27 min (121 empty bands, k·p interpolation between the k-points) on 16 vCPUs (AMD EPYC).", "Together these used 9.0 vCPU-hours."]}}